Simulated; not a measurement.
{"formula": "BiNb3O9", "space_group": "P2_1/m", "property": "Seebeck coefficient against doping and temperature", "of": {"carriers": "electrons"}, "method": {"name": "Boltzmann equation at a constant relaxation time, on r²SCAN's bands with spin–orbit coupling", "program": "The DFT code and BoltzTraP2 26.3.1", "known_error": "In our only tests with gaps over 1 eV in r²SCAN, on three oxides and TiCoSb, whose gaps reach 2.2 eV, it fell short of all 14 measured coefficients, typically by a third. Our checks add no k-points between the lines that a note describes, so a value can occasionally be off by several times what they show, above all where many bands cross near an edge, as in a supercell."}, "notes": ["Each mass is that of one parabolic band with as many electrons and the same conductivity or Seebeck coefficient.", "The values without an axis are for grains of all orientations side by side. In so low a symmetry the axes are the conductivity's principal ones, which are found anew at each doping and temperature.", "While one sign of carrier conducts, the coefficient depends on how the relaxation time changes with energy, and not on its length. The second set of values has scattering in proportion to the density of states, which in doped crystals missed measurements by more, nearly always falling short, and sometimes had the wrong sign.", "The highest power factor is sought among the dopings of 10¹⁷ to 10²¹ per cm³ that give the coefficient the carriers' own sign, and leave the Fermi level within 0.5 eV of the gap.", "Doping only moves the Fermi level in the static crystal's bands, which is crude at 10²¹ per cm³. Phonon drag and polarons are left out, and whether the crystal can be so doped or so heated isn't calculated."], "values": {"net_doping_per_cm3": [1e+18, 1e+19, 1e+20, 1e+21], "seebeck_coefficient_microvolt_per_K": {"300 K": [-599, -403, -219, -79], "600 K": [-704, -506, -311, -133], "900 K": [-752, -554, -357, -166]}, "seebeck_coefficient_with_scattering_by_density_of_states_microvolt_per_K": {"300 K": [-503, -307, -133, -41], "600 K": [-625, -427, -235, -80], "900 K": [-688, -490, -294, -114]}, "seebeck_coefficient_by_axis_microvolt_per_K": {"best conducting": {"300 K": [-613, -417, -233, -85], "600 K": [-715, -517, -321, -138], "900 K": [-757, -559, -361, -167]}, "second": {"300 K": [-560, -363, -177, -46], "600 K": [-662, -464, -270, -104], "900 K": [-727, -529, -332, -155]}, "third": {"300 K": [-593, -396, -207, -68], "600 K": [-693, -495, -300, -129], "900 K": [-750, -552, -355, -171]}}, "conductivity_over_relaxation_time_1e18_per_ohm_m_s": {"300 K": [0.023, 0.23, 2.2, 16], "600 K": [0.017, 0.17, 1.6, 14], "900 K": [0.013, 0.13, 1.3, 11]}, "conductivity_over_relaxation_time_by_axis_1e18_per_ohm_m_s": {"best conducting": {"300 K": [0.047, 0.47, 4.5, 37], "600 K": [0.038, 0.38, 3.7, 33], "900 K": [0.031, 0.31, 3.0, 27]}, "second": {"300 K": [0.016, 0.15, 1.3, 5.7], "600 K": [0.0079, 0.079, 0.74, 4.7], "900 K": [0.0053, 0.052, 0.51, 3.9]}, "third": {"300 K": [0.0071, 0.071, 0.66, 3.9], "600 K": [0.0047, 0.047, 0.46, 3.5], "900 K": [0.0036, 0.036, 0.35, 3.0]}}, "fermi_level_above_the_conduction_band_bottom_eV": {"300 K": [-0.11, -0.05, 0.02, 0.12], "600 K": [-0.29, -0.17, -0.05, 0.1], "900 K": [-0.5, -0.32, -0.14, 0.06]}, "conductivity_mass_in_electron_masses": {"300 K": [1.2, 1.2, 1.3, 1.8], "600 K": [1.7, 1.7, 1.7, 2.1], "900 K": [2.1, 2.1, 2.2, 2.5]}, "seebeck_mass_in_electron_masses": {"300 K": [2.3, 2.3, 2.4, 2.7], "600 K": [2.6, 2.6, 2.6, 2.6], "900 K": [2.5, 2.5, 2.5, 2.4]}, "highest_power_factor_over_relaxation_time_1e10_W_per_m_K2_s": {"300 K": 12, "600 K": 25, "900 K": 31}, "doping_at_that_power_factor_per_cm3": {"300 K": 3e+20, "600 K": 6e+20, "900 K": 8e+20}, "seebeck_coefficient_at_that_power_factor_microvolt_per_K": {"300 K": -140, "600 K": -166, "900 K": -182}, "gap_of_these_bands_eV": 2.59}, "structure": {"cell": {"a": 5.379, "b": 7.533, "c": 8.259, "beta": 92.17}, "sites": [["Bi", "2e", 0.0384, 0.25, 0.4396], ["Nb", "2a", 0, 0, 0], ["Nb", "4f", 0.4756, 0.0073, 0.701], ["O", "2e", 0.0887, 0.25, 0.9833], ["O", "2e", 0.3471, 0.25, 0.6593], ["O", "2e", 0.4348, 0.25, 0.3108], ["O", "4f", 0.1556, 0.5569, 0.7885], ["O", "4f", 0.2651, 0.5386, 0.4662], ["O", "4f", 0.3201, 0.552, 0.1214]], "relaxed_in": "r²SCAN", "starting_structure": "a calculated one from the Alexandria database"}, "ground_state": {"method": "r²SCAN", "program": "dft", "energy_above_hull_meV_per_atom": 13, "magnetic_order": "none"}, "notes_on_the_results": {"notes": ["The bands have a gap of 2.59 eV, against a gap of 2.64 eV without spin–orbit coupling.", "Within 0.3 eV of their bottom, the conduction bands have minima at the zone-boundary point k = (0, 0, 0.5) (one valley), at the zone-boundary point k = (0.5, 0, 0) (one valley, 0.02 eV higher) and at the zone-boundary point k = (0, 0, 0.5) (one valley, 0.12 eV higher). Here k is in the reciprocal axes of the conventional cell. Valleys with a barrier of under 15 meV between them count as one. Where two bands cross, the interpolation can make the crossing look like a valley.", "The sums count the calculated bands' states within 1.2 eV of the band edges, with BoltzTraP2's limit on the Fermi function's argument (fd._FD_XMAX) set to 60. For the second set, our script finds the mean squared velocity at each energy in bins of 0.005 meV, on up to eight randomly shifted k-meshes.", "BoltzTraP2 interpolated the bands from 1,581 k-points that symmetry leaves distinct, and misses further points near the edges by about 1 meV. The crystal's lattice planes lie up to 8.3 Å apart, so each k-point near a band edge was put on a line of 16 across the zone, at right angles to those planes. As a check, the sums were repeated with lines of half as many, and with a Fourier series that is smoother from one line to the next, each time with other random shifts. That changes the given tables of Seebeck coefficients and conductivities by 1% or less, with a coefficient's size taken as at least 86 μV/K and at most 500.", "The remaining notes are on the crystal's structure and ground state.", "Without spin–orbit coupling, a wide gap in r²SCAN of an oxide of Bi is typically within about 10% of the measured edge of absorption."]}, "run_times": {"this_property": ["r²SCAN+SOC single point with band energies, 3 runs (26 atoms, 24 k-points): from 31 s (bands at 38 k-points) to 1.7 min (bands at 171 k-points) on 16 vCPUs (AMD EPYC), summing to 3.5 min.", "r²SCAN+SOC single point with band energies, 8 runs (26 atoms, 24 k-points): from 92 s to 6.0 min (both of those: bands at 162 k-points) on 16 vCPUs (Intel Xeon), summing to 27 min.", "BoltzTraP2, band interpolation and Boltzmann transport, 3 runs (26 atoms, 19 bands): from 34 s (798 irreducible k-points) to 43 s (1,581 irreducible k-points) on 4 vCPUs (AMD EPYC), summing to 1.9 min.", "BoltzTraP2, band interpolation and search for valleys (26 atoms, 19 bands, 292 irreducible k-points): 2 s on 4 vCPUs (AMD EPYC).", "Together these used 8.3 vCPU-hours."]}}